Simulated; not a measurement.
{"molecule": "ZrCl4(AsH3)", "what": "The cross section and rate for the ionisation of (arsine)tetrachlorozirconium by electrons, with its polarisability, in the gas", "formula": "H3AsCl4Zr", "ligands": {"AsH3": "arsine"}, "about": "Each species is calculated as one molecule in vacuum, in its lowest form found. Molecules are chosen to fill series, and some have never been made.", "series": ["The ions of MCl4(AsH3), in the gas", "The ions of Zr(AsH3)X4, in the gas", "The ions of ZrCl4L (L neutral), in the gas"], "method": {"structure": "The lowest form found of the neutral, a singlet, from starts that the learned potential OrbMol-v2 proposed. It was relaxed in ωB97X-D3(BJ), in PySCF.", "cross_section": "The binary-encounter-Bethe (BEB) model of Kim and Rudd (Phys. Rev. A 50, 3954), a formula with no fitted constant, on the binding and kinetic energies of Hartree–Fock orbitals from PySCF 2.15.1. Those are in def2-TZVP. The level with the largest share (94%) of the orbital that ωB97X-D3(BJ)'s ion lacks is moved to ωB97M-V's vertical ionisation energy, as is any that lies above that, and the others keep Hartree–Fock's energies, which are often too deep. The rates depend strongly on those levels, so they're rougher than the peak. It's the total over all the ions that a collision gives, but leaves out excitation followed by autoionisation. Orbitals of like energies are listed together. Atoms beyond Ne have that basis uncontracted, and SBKJC core potentials, after Huo and Kim (Chem. Phys. Lett. 319, 576). Ionisation from those cores is left out.", "on_G₀W₀'s_levels": "The same sum, on ωB97X-D3(BJ)'s orbitals in that basis, with their binding energies from PySCF's G₀W₀ (density-fitted, by analytic continuation), and with no level moved. Each estimates a band of the photoelectron spectrum, without spin–orbit coupling, though beyond about 20 eV a real band often breaks up into satellites. Levels that DFT puts deeper than 40 eV only keep DFT's energies, and are marked so. A level's make-up is Löwdin's, in the free atoms' orbitals.", "dipole_and_polarisability": "ωB97M-V without its VV10 term, in PySCF, with all electrons in x2c-TZVPPall and diffuse functions. The polarisability is the electronic part alone, from the dipole in small static fields."}, "checks_against_measurements": ["On 1 measured peak cross section of a transition metal's compound, BEB on Hartree–Fock's levels is off by 0.30 Å² (2.0%), but that is too few to judge. BEB on G₀W₀'s levels is off by 9.7%.", "The rates, and the cross sections away from the peak, aren't checked.", "On 23 measured first photoelectron bands of transition metals' compounds (mostly closed shells), G₀W₀ is off by a mean of 0.25 eV (2.6%) and at most 0.7 eV, which passes the limit of 5% that was set beforehand. Their deeper levels aren't checked.", "On 16 measured polarisabilities (of hydrides, halides, three metallocenes and OsO4), ωB97M-V is off by a mean of 0.31 Å³ (3.6%), which passes the limit of 6% that was set beforehand, as do its trends. It had no case like this one, so this counts as unchecked."], "vertical_ionisation_energy_eV": {"ωB97M-V": 10.43, "PBE0-D3(BJ)": 10.1, "r²SCAN-D4": 9.89, "B2GP-PLYP-D3(BJ)": 10.32, "CCSD(T)": 10.49}, "Hartree–Fock_orbitals_[binding_eV,kinetic_eV,electrons]": [[11.2, 20.8, 2, "moved to the ionisation energy"], [12.3, 23.8, 4], [12.7, 23.3, 2], [13.3, 22.6, 4], [13.7, 21.8, 6], [14.3, 24.9, 6], [14.8, 21.3, 2], [15.2, 15.1, 4], [24.5, 10.0, 2], [29.2, 16.4, 6], [29.7, 14.7, 2], [44.0, 40.5, 6], [71.4, 27.8, 2]], "BEB_cross_section_Å²": {"12 eV": 0.238, "15 eV": 2.08, "20 eV": 7.43, "30 eV": 14.1, "50 eV": 19.3, "70 eV": 20.2, "100 eV": 19.3, "200 eV": 15.0, "500 eV": 8.58, "1000 eV": 5.15}, "its_peak": {"eV": 70, "Å²": 20.2}, "BEB_rate_coefficient_for_Maxwellian_electrons_m³_per_s": {"kT = 2 eV": {"value": 3e-16, "with_the_methods'_highest_and_lowest_ionisation_energies": [3e-16, 3.5e-16]}, "kT = 3 eV": {"value": 3.2e-15, "with_the_methods'_highest_and_lowest_ionisation_energies": [3.1e-15, 3.4e-15]}, "kT = 5 eV": {"value": 2.4e-14, "with_the_methods'_highest_and_lowest_ionisation_energies": [2.4e-14, 2.5e-14]}, "kT = 10 eV": {"value": 1.4e-13, "with_the_methods'_highest_and_lowest_ionisation_energies": [1.4e-13, 1.4e-13]}}, "on_G₀W₀'s_levels": {"G₀W₀_levels_[binding_eV,kinetic_eV,electrons,make-up]": [[10.6, 21.5, 2, "50% Cl 3p, 33% As 4p"], [11.5, 24.1, 4, "98% Cl 3p"], [11.8, 23.6, 2, "100% Cl 3p"], [12.3, 23.1, 4, "96% Cl 3p"], [12.6, 22.3, 6, "79% Cl 3p"], [13.1, 25.4, 6, "75% Cl 3p"], [13.6, 20.1, 2, "64% Cl 3p"], [14.5, 15.1, 4, "45% H 1s, 43% As 4p"], [22.0, 10.2, 2, "61% As 4s, 33% H 1s"], [24.3, 16.4, 6, "91% Cl 3s"], [24.7, 14.8, 2, "85% Cl 3s"], [38.6, 40.4, 6, "97% Zr 4p"], [62.8, 27.9, 2, "98% Zr 4s", "DFT's"]], "BEB_cross_section_Å²": {"12 eV": 0.332, "15 eV": 3.51, "20 eV": 9.52, "30 eV": 17.0, "50 eV": 22.4, "70 eV": 23.1, "100 eV": 21.9, "200 eV": 16.8, "500 eV": 9.52, "1000 eV": 5.69}, "its_peak": {"eV": 66, "Å²": 23.1}, "BEB_rate_coefficient_for_Maxwellian_electrons_m³_per_s": {"kT = 2 eV": 4.5e-16, "kT = 3 eV": 4.5e-15, "kT = 5 eV": 3.2e-14, "kT = 10 eV": 1.7e-13}, "agreement": "Its first level, at 10.63 eV, is 2% above ωB97M-V's vertical ionisation energy. Its peak is 15% above that on Hartree–Fock's levels, and its rate at kT = 3 eV is 40% above theirs."}, "in_ωB97M-V": {"dipole_moment_D": 4.08, "mean_polarisability_Å³": 19.6}, "atoms_in_ωB97X-D3(BJ)_Å": "Zr 0.000 0.000 0.000; Cl -1.171 -1.364 1.505; Cl -1.094 1.934 -0.747; Cl -0.095 -1.311 -1.928; Cl 2.321 0.148 0.300; As 0.115 1.620 2.376; H 0.783 1.074 3.605; H 0.813 2.949 2.320; H -1.169 2.074 3.009", "run_times": ["ωB97X-D3(BJ) relaxations of a neutral species, with its vibrations, and its single points in four functionals and with spin–orbit coupling, and its ions at that structure, its Hartree–Fock orbitals and its dipole in small fields, in PySCF (9 atoms): 925 s on 8 vCPUs (AMD EPYC).", "ωB97X-D3(BJ) single points of a neutral and its cation, with the neutral's Hartree–Fock orbitals and G0W0 levels, in PySCF (9 atoms): 209 s on 8 vCPUs (AMD EPYC)."]}